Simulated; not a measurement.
{"formula": "NbSbSe4", "space_group": "C2/m", "property": "one free layer's structure and bands, and the energy to peel it off the crystal", "method": {"name": "r²SCAN+rVV10", "program": "dft", "known_error": "In our tests its exfoliation energies lay within the wide scatter of measurements for three crystals and 35% under the one measurement for a fourth, and of gapless layers only graphene has been compared, whose work function it put 0.3 eV too low."}, "notes": ["The layer's values leave out spin–orbit coupling.", "The shortest contact between the crystal's layers is Se–Se.", "The layer was relaxed with about 14 Å of vacuum between its images, keeping its symmetry, and wasn't tested for distortions or unstable vibrations. Its cell is converged to about 0.3% by its stress, with any steps made between relaxations in fixed cells.", "The space group and the ground state are the bulk crystal's, as are the sizes of the errors in the later notes, though their warnings about the method hold for the layer too."], "caution": "Some of these results are doubtful; see the notes after them.", "values": {"exfoliation_energy_meV_per_Å2": 19.4, "exfoliation_energy_meV_per_atom": 82, "exfoliation_energy_from_a_better_stacking_meV_per_Å2": 19.7, "layer_band_gap_eV": 0.0, "layer_states_at_fermi_level_per_eV_per_atom": 0.23, "layer_band_overlap_eV": 0.35, "layer_work_function_eV": 5.39, "layer_magnetic_order": "none", "layer_thickness_between_outermost_nuclei_Å": 3.11, "layer_strain_when_freed_percent": -0.2, "layer_spacing_in_the_crystal_Å": 6.03, "shortest_contact_between_layers_Å": 3.58}, "structure": {"free_layer": {"layer_group_in_its_standard_setting": "p2/m11", "cell": {"a": 3.713, "b": 6.777, "gamma": 90.0}, "columns": ["element", "x", "y", "height_Å"], "atoms": [["Nb", 0.0, 0.0, 0.0], ["Sb", 0.5, 0.5, 0.0], ["Se", 0.0, 0.3032, -1.554], ["Se", 0.5, 0.8406, -1.512], ["Se", 0.5, 0.1594, 1.512], ["Se", 0.0, 0.6968, 1.554]], "relaxed_in": "r²SCAN+rVV10"}, "bulk_crystal": {"cell": {"a": 13.682, "b": 3.719, "c": 6.792, "beta": 118.24}, "sites": [["Nb", "2a", 0, 0, 0], ["Sb", "2d", 0, 0.5, 0.5], ["Se", "4i", 0.1287, 0, 0.8196], ["Se", "4i", 0.3745, 0, 0.7212]], "relaxed_in": "r²SCAN+rVV10", "starting_structure": "a calculated one from the Alexandria database"}}, "ground_state": {"method": "r²SCAN+rVV10", "program": "dft", "energy_above_hull_meV_per_atom": 48, "magnetic_order": "none"}, "notes_on_the_results": {"notes": ["By an estimate from runs of rigid layers, the crystal would gain 0.3 meV/Å² by sliding its layers to another stacking.", "The layer's bands overlap only slightly, and the method makes gaps too narrow, so the real layer may have one."]}, "run_times": {"this_property": ["r²SCAN+rVV10 single point, 11 runs (6 atoms): from 8 s (120 k-points, spin-polarised, cell with vacuum) to 42 s (1,320 k-points) on 16 vCPUs, summing to 4.6 min.", "r²SCAN+rVV10 single point, 2 runs (6 atoms, 120 k-points, cell with vacuum): 23 to 24 s each on 4 vCPUs (Intel Xeon).", "r²SCAN+rVV10 relaxation in a fixed cell, 4 runs (6 atoms, 120 k-points, cell with vacuum, 4 steps): 10 to 13 s each on 16 vCPUs (Intel Xeon), summing to 48 s.", "r²SCAN+rVV10 single point with band energies, 3 runs (6 atoms, 120 k-points, cell with vacuum): from 9 s (bands at 33 k-points) to 13 s (bands at 58 k-points) on 16 vCPUs (Intel Xeon), summing to 35 s.", "Together these used 99 vCPU-minutes."]}}